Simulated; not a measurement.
{"formula": "LaMn2PN", "space_group": "Cmcm", "property": "orbital make-up of the electronic states", "method": {"name": "r²SCAN, with Löwdin's projections of the states", "program": "our DFT code", "known_error": "In our tests on 61 crystals, our DFT code and VASP agreed within 0.05 eV on a centre and 1 point on a share nine times in ten, but another choice of orbitals often changes a share by 10 to 60% of itself, and typically moves a centre by 0.1 eV, or by 0.3 for an early metal's d and 0.7 for a metal's p."}, "notes": ["Our DFT code projects the states on free atoms' orbitals, made orthogonal by Löwdin's method, and our own script averages over energy, so counts and shares are approximate.", "A shell's centre is the mean energy of the middle 80% of its filled states, over all its element's atoms, and its marks are the means around their 10% and 90% points. Its count includes its share of the bonds, so a formally empty shell has one too.", "What a shell has below the lowest energy that is counted, as in the 2s bands of N, O and F, is left out, so its count can be short.", "Energies are from the Fermi level, and states are counted down to −12 eV. A shell may have gaps between its marks, so its centre is a mean and needn't be a level. Weight in a distant band can pull a mark far out, and the centre too.", "Densities of states are of both spins, and are converged to about 5%, except beside narrow peaks and in dips. Those at the Fermi level are averaged over about 0.1 eV, so beside a steep edge they take in its tail.", "The rest of the states lies in shells that aren't named, such as most elements' outer s, or in no orbital, as between the atoms. Most metals' empty p shells aren't projected on, so their neighbours' counts and shares take in part of that weight.", "The d shell of La is wide enough to take in part of the neighbours' states, so its weight in the filled states and at the Fermi level can be too high.", "The f shell of La is empty in the free atom, so its count is mixed in from other states, and its weight in the filled states and at the Fermi level depends much on the projection.", "The remaining notes are on the crystal's structure and ground state.", "r²SCAN can give a metal moments that are too large, or that the real one lacks, and can choose the wrong order.", "r²SCAN's large moments on Mn made several metals' volumes over 5% too large in our tests."], "structure": {"cell": {"a": 3.76, "b": 11.422, "c": 7.245}, "sites": [["La", "4c", 0, 0.4588, 0.25], ["Mn", "8f", 0, 0.1654, 0.0571], ["P", "4c", 0, 0.7361, 0.25], ["N", "4a", 0, 0, 0]], "relaxed_in": "r²SCAN", "starting_structure": "a calculated one from the Alexandria database"}, "values": {"filled_shells": {"La 5d": {"electrons_per_atom": 1.9, "centre_eV": -3.17, "lower_mark_eV": -6.9, "upper_mark_eV": -0.8}, "La 4f": {"electrons_per_atom": 0.2, "centre_eV": -2.29, "lower_mark_eV": -5.0, "upper_mark_eV": -0.5}, "Mn 3d": {"electrons_per_atom": 5.6, "centre_eV": -2.88, "lower_mark_eV": -4.9, "upper_mark_eV": -1.0}, "P 3p": {"electrons_per_atom": 4.0, "centre_eV": -4.1, "lower_mark_eV": -6.0, "upper_mark_eV": -1.3}, "N 2p": {"electrons_per_atom": 4.1, "centre_eV": -3.78, "lower_mark_eV": -5.3, "upper_mark_eV": -1.5}}, "states_at_the_fermi_level_per_eV_per_atom": 0.42, "mean_states_per_eV_per_atom_in_ranges_from_the_fermi_level": {"−1.5 to 0 eV": 0.55, "−0.3 to 0 eV": 0.54, "0 to 0.3 eV": 0.25, "0 to 1.5 eV": 0.41}, "shares_at_the_fermi_level_percent": {"Mn 3d": 59, "La 5d": 17, "P 3p": 5, "N 2p": 3, "La 4f": 3, "the rest": 13}, "states_at_the_fermi_level_per_eV_per_atom_of_its_element": {"La 5d": 0.35, "La 4f": 0.064, "Mn 3d": 0.61, "P 3p": 0.11, "N 2p": 0.071}}, "ground_state": {"method": "r²SCAN", "program": "our DFT code", "energy_above_hull_meV_per_atom": 0, "magnetic_order": "antiferromagnetic"}, "notes_on_the_results": {"notes": ["Within 1.5 eV of the Fermi level the density of states, per eV and atom and averaged over about 0.1 eV, is highest (1.18) at −1.45 eV. It stays above half of that from −2.28 to −0.93 eV, which reaches beyond those 1.5 eV. Unaveraged, it is under 0.002, as in a gap or a very light band, from about −0.82 to −0.52 eV."]}, "run_times": {"this_property": ["Our DFT code, r²SCAN single point with density of states (20 atoms, 150 k-points, 972-point k-mesh for the density of states, spin-polarised): 68 s on 16 vCPUs (AMD EPYC)."]}}